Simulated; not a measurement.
{"formula": "In11Sn", "space_group": "P6/mmm", "property": "Mössbauer parameters", "of": {"nucleus": "119Sn"}, "method": {"name": "r²SCAN", "program": "dft", "known_error": "In our tests its isomer shifts missed 27 measured ones by 0.12 mm/s on average, and its splittings were typically a quarter off, and too large for tin(II)."}, "notes": ["The parameters are for atoms at rest. Velocities are for the γ ray of 23.87 keV.", "The isomer shift is against CaSnO₃ or SnO₂, from the density at the nucleus by a straight line that is fitted to the measured shifts of 27 sites. How well it ranks similar crystals hasn't been tested.", "Spin–orbit coupling is left out, which can move the gradients at and beside In and Sn. In our tests it moved some heavy elements' by next to nothing, and Bi's in Bi₂Se₃ by over half.", "The remaining notes are on the crystal's structure and ground state.", "r²SCAN puts grey tin, the reference for Sn, about 0.1 eV per atom too far below white tin, the metal (against the real difference in Mehl et al., arXiv:2010.07168). So a metal's formation energy can be about 0.1 eV too high for each Sn atom, as our fit to measured intermetallics also finds, with a wide scatter. That changes its energy above the hull only where elemental Sn is a competing phase."], "caution": "Some of these results are doubtful; see the notes after them.", "values": {"sites": {"Sn": {"isomer_shift_mm_per_s": 2.96, "quadrupole_splitting_mm_per_s": null}}}, "structure": {"cell": {"a": 10.735, "c": 3.2}, "sites": [["In", "2c", "1/3", "2/3", 0], ["In", "3f", 0.5, 0, 0], ["In", "6m", 0.1695, 0.339, 0.5], ["Sn", "1a", 0, 0, 0]], "relaxed_in": "r²SCAN", "starting_structure": "a calculated one from the Alexandria database"}, "ground_state": {"method": "r²SCAN", "program": "dft", "energy_above_hull_meV_per_atom": 35, "magnetic_order": "none"}, "notes_on_the_results": {"notes": ["At Sn the quadrupole splitting comes out as 0.18 mm/s in size. That isn't given as a value, since a coarser mesh of k-points changes it by 0.17 mm/s."]}, "run_times": {"this_property": ["r²SCAN single point with electric field gradients (12 atoms, 720 k-points): 12 s on 16 vCPUs (AMD EPYC).", "r²SCAN single point with electric field gradients (12 atoms, 375 k-points): 21 s on 4 vCPUs (AMD EPYC).", "Together these used 4.6 vCPU-minutes."]}}